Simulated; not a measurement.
{"formula": "Y2(CO3)3", "space_group": "I2_13", "property": "point defect", "of": {"defect": "N on O's site", "site": ["O", "24c", 0.0032, 0.3723, 0.2694]}, "method": {"name": "HSE06 supercell at one k-point, with the atoms held where r²SCAN left them after a search in PBEsol, and corrected for its size", "program": "VASP 6.6.1, with our DFT code for the band gap and the permittivities, and pydefect 0.10.1 for the correction"}, "notes": ["Only the nearest neighbours are listed, so longer bonds may be left out.", "The remaining notes are on the crystal's structure and ground state.", "The gap in r²SCAN is typically 20 to 30% too narrow, by our tests."], "caution": "Some of these results are doubtful; see the notes after them.", "values": {"host_band_gap_eV": 7.73, "stable_charges": [3, 2, 1, 0, -1], "transition_levels": [{"charges": "+3/+2", "above_valence_band_eV": 0.29, "below_conduction_band_eV": 7.44}, {"charges": "+2/+1", "above_valence_band_eV": 1.59, "below_conduction_band_eV": 6.14}, {"charges": "+1/0", "above_valence_band_eV": 2.72, "below_conduction_band_eV": 5.01}, {"charges": "0/-1", "above_valence_band_eV": 3.12, "below_conduction_band_eV": 4.61}]}, "structure": {"cell": {"a": 9.12}, "sites": [["Y", "8a", 0.0281, 0.0281, 0.0281], ["C", "12b", 0.3371, 0, 0.25], ["O", "12b", 0.4778, 0, 0.25], ["O", "24c", 0.0032, 0.3723, 0.2694]], "relaxed_in": "r²SCAN", "starting_structure": "a guess, made by putting other elements into another crystal's structure, and relaxing or resizing it with learned potentials"}, "ground_state": {"method": "r²SCAN", "program": "our DFT code", "energy_above_hull_meV_per_atom": 0, "magnetic_order": "none"}, "notes_on_the_results": {"notes": ["Charges from +3 to −1 were calculated, in a supercell of 112 atoms whose images lie 12.9 Å apart. There, at one mean-value k-point, away from Γ, VASP relaxed 19 defect structures with PBEsol, and then, with r²SCAN, the best at each charge that the defect held. A relaxation stops, often at its first step in the second functional, once it is predicted to gain under 4 meV more in the first or 8 meV in the second, and that gain is counted. One that runs out of steps may have up to 50 meV left. The size correction (after Kumagai and Oba) uses a static permittivity of 7.4. Of two sites it is on the one that is lowest at a charge of −1, by 0.03 eV in PBEsol. Its other charges were started only there, and on another site its levels may differ.", "VASP then ran HSE06 on five of the defect's structures and on the perfect cell, with the atoms held. Those are the states that were stable in r²SCAN or might become so, and the hybrid hasn't tested any other charge. The valence-band top is the perfect cell's highest level, moved by r²SCAN's step from its k-point to the true top, and the gap of 7.7 eV is HSE06's by our DFT code.", "As the Fermi level rises through the gap, the defect's charge goes from +3 to +2, then +1, then 0, then −1. (+3/+2) lies 0.29 eV above the valence-band top and 7.44 eV below the conduction-band bottom. (+2/+1) lies 1.59 eV above the valence-band top and 6.14 eV below the conduction-band bottom. (+1/0) lies 2.72 eV above the valence-band top and 5.01 eV below the conduction-band bottom. (0/−1) lies 3.12 eV above the valence-band top and 4.61 eV below the conduction-band bottom.", "Counting from the valence-band top, the study from r²SCAN's energies, in the same gap, has (+3/+2) at 0.23 eV; (+2/+1) at 1.61 eV; (+1/0) at 2.46 eV; (0/−1) at 3.21 eV.", "At a charge of −1, it has 1 C at 1.27 Å, where O had 1 C at 1.28 Å. At a charge of 0, with one unpaired electron and 73% of the atoms' spin on one N, it has 1 C at 1.30 Å, where O had 1 C at 1.28 Å, and lies 0.5 Å off the site. At a charge of +1, it has 1 C at 1.34 Å and 1 O at 1.49 Å, where O had 1 C at 1.28 Å, and lies 0.9 Å off the site, and 2 O atoms have moved 0.7 to 1.0 Å off their sites. At a charge of +2, with one unpaired electron and 66% of the atoms' spin on one N, it has 1 O at 1.37 Å and 1 C at 1.43 Å, where O had 1 C at 1.28 Å, and lies 0.9 Å off the site, and one O atom has moved 1.4 Å off its site. At a charge of +3, it has 2 O at 1.42 to 1.51 Å and 1 C at 1.54 Å, where O had 1 C at 1.28 Å, and lies 1.4 Å off the site, and 2 O atoms have moved 1.1 Å towards the defect's site.", "At a charge of +3, HSE06 leaves a force of 0.9 eV/Å, net of any in the perfect cell, on an atom, so that state might gain up to some tenths of an eV by relaxing.", "That near the valence-band top, and at so high a charge, (+3/+2) may not lie in the gap at all, given the error of the correction for the cell's size.", "In the study in r²SCAN, the last hole at a charge of +3 is bound hardly more deeply, if at all, than one that traps itself in the perfect crystal, which gains 1.45 eV with its self-interaction avoided. So it may belong or pass to the host, and that charge may not be stable. HSE06 often makes so wide a gap too narrow, by a few tenths of an eV or, in the widest, by over 2 eV, so levels may lie further from one edge or both than is given, and one just inside the true gap may be missed."], "on_the_method": {"known_error": "Only two deep acceptors' levels were checked, which were 0.06 and 0.13 eV deeper than measured."}}, "run_times": {"this_property": ["Our DFT code, r²SCAN single point (28 atoms, 3×3×3 k-mesh): 11 s on 4 vCPUs (AMD EPYC).", "Our DFT code, HSE06 single point with band energies (28 atoms, 3×3×3 k-mesh, bands at 3 k-points): 75 s on 16 vCPUs (AMD EPYC).", "Our DFT code, r²SCAN single point with band energies (28 atoms, 4×4×4 k-mesh, bands at 4 k-points): 17 s on 4 vCPUs (AMD EPYC).", "Our DFT code, r²SCAN DFPT Γ-point phonons, permittivity and Born charges with their ground state (28 atoms, 3×3×3 k-mesh, further k-points of its own for the field's response): 43 s on 16 vCPUs (AMD EPYC).", "pydefect, finite-size charge corrections, 26 runs: 2 to 3 s each on 4 vCPUs, summing to 57 s.", "Its runs, timed or not, include those on the perfect crystal, and the semilocal search for the defect's structures."]}}